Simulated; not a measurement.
{"formula": "Cu2HgSiSeS3", "space_group": "Cm", "property": "quasiparticle band gap", "method": {"name": "G₀W₀ from r²SCAN with the DFT code's correction for the incomplete basis, without phonons or spin–orbit coupling, but for the values that name the coupling", "program": "The DFT code, with the basis correction from", "known_error": "In our tests on 40 compounds of Cu, G₀W₀ from r²SCAN with the basis correction and the self-energy's diagonal alone missed 26 measured band gaps by 0.3 eV on average (by 14% in the median) and by 0.8 at worst, and was too wide in 6 and too narrow in 20. It lay from 0.19 eV below to 0.78 eV above the 14 measured optical gaps, which excitons can lower, and differed from them by 7% in the median. Spin–orbit coupling was included in those tests."}, "notes": ["For the gap with spin–orbit coupling, each band edge is moved as the coupling moves it in r²SCAN."], "structure": {"cell": {"a": 7.843, "b": 7.825, "c": 6.487, "beta": 126.53}, "sites": [["Cu", "4b", 0, 0.2352, 0], ["Hg", "2a", 0.4923, 0, 0.488], ["Si", "2a", 0.9786, 0, 0.4771], ["Se", "2a", 0.3418, 0, 0.7573], ["S", "2a", 0.8973, 0, 0.7409], ["S", "4b", 0.3579, 0.2832, 0.2236]], "relaxed_in": "r²SCAN", "starting_structure": "a calculated one from the Open Quantum Materials Database"}, "values": {"band_gap_eV": 1.34, "gap_type": "direct", "valence_top_at": "Γ", "conduction_bottom_at": "Γ", "least_direct_gap_eV": 1.34, "numerical_error_eV": 0.26, "quasiparticle_weight_at_valence_top": 0.7, "quasiparticle_weight_at_conduction_bottom": 0.76, "gap_between_the_same_states_in_r²SCAN_eV": 0.59, "gap_between_the_same_states_with_bare_exchange_eV": 8.7, "band_gap_with_spin_orbit_eV": 1.34, "least_direct_gap_with_spin_orbit_eV": 1.34}, "ground_state": {"method": "r²SCAN", "program": "dft", "energy_above_hull_meV_per_atom": 30, "band_gap_eV": 0.59, "band_gap_with_spin_orbit_eV": 0.58, "magnetic_order": "none"}, "notes_on_the_results": {"notes": ["On 75 k-points, with the screening and the empty bands cut off at 100 eV, G₀W₀'s gap is an unconverged 0.94 eV between the final edge states. Extrapolating the mesh, from 32 and 75 points, changes that by +0.07 eV. The DFT code's own correction for the incomplete basis, taken from two further runs on that finer mesh, one without it and one with it and with the program's own choice of bands and screening cutoff, changes it by +0.33 eV. The numerical error is about ±0.26 eV, mostly from the basis. The basis's share of that error isn't measured for this crystal, but is taken as 40% of the correction, and at least 0.25 eV.", "The compact d levels of Cu converge very slowly with the basis in GW, so where they form a band edge, the gap rests on the DFT code's correction for that basis, and may be off by a few tenths of an eV.", "Spin–orbit coupling changes r²SCAN's gap by under 0.02 eV.", "As is usual, this G₀W₀ takes only the self-energy's diagonal, and linearises the quasiparticle equation. The weights Z are from the runs without the basis correction.", "The DFT code gives the quasiparticle levels and their correction for the basis, and our own scripts extrapolate them in k-points and interpolate them onto a denser mesh of k-points."]}, "run_times": {"this_property": ["G₀W₀@r²SCAN quasiparticle energies with their ground state (8 atoms, 32 k-points, 411 bands, 100 eV screening cutoff): 33 s on 4 vCPUs (Intel Xeon).", "G₀W₀@r²SCAN quasiparticle energies with their ground state (8 atoms, 75 k-points, 411 bands, 100 eV screening cutoff): 39 s on 16 vCPUs (Intel Xeon).", "r²SCAN single point with band energies, 2 runs (8 atoms, 128 k-points): 15 s (bands at 1 k-point) and 16 s (bands at 29 k-points) on 4 vCPUs (Intel Xeon).", "G₀W₀@r²SCAN quasiparticle energies without the basis correction, with their ground state (8 atoms, 75 k-points, 411 bands, 100 eV screening cutoff): 98 s on 4 vCPUs (Intel Xeon).", "G₀W₀@r²SCAN quasiparticle energies with the basis correction, with their ground state (8 atoms, 75 k-points, 264 bands, 100 eV screening cutoff): 96 s on 4 vCPUs (Intel Xeon).", "r²SCAN+SOC single point with band energies (8 atoms, 100 k-points, with a search for the band edges over many further k-points): 16 s on 16 vCPUs (Intel Xeon).", "Together these used 32 vCPU-minutes."]}}